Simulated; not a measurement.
{"film": "amorphous In–Zn oxide (In:Zn = 1:1)", "defect": "an added O₂ molecule", "series": "O₂ molecules in amorphous In–Zn oxide (In:Zn = 1:1), from site to site", "method": "Plane-wave PAW DFT in our DFT code, at the one k-point (¼, ¼, ¼) and at the film's own fixed lattice. r²SCAN found the structures, with the middle of a smooth cutoff at 330 eV in the searches and then at 540 eV. HSE06, DD-PBE0 and HISS are single points at those structures, at 510 eV. DD-PBE0 has 1/ε∞ = 0.248 of exact exchange, by the film's calculated ε∞, and HISS is a double range-separated hybrid. An even number of electrons was relaxed without spin, and then tested for a lower magnetic state in r²SCAN, but not in the hybrids. \"HSE06, relaxed\" is no single point, but has each structure converged again in HSE06. At each charge DFT relaxed starting structures about the site. Where a first round of those gave a form of the wanted sort, with an even number of electrons, a learned potential proposed more. The lowest form of that sort was taken, which needn't be the lowest in the cell. Where hops were searched, it then settled, step by step, into any lower minimum that it reaches with its charge kept, either over less than 0.2 eV or, if that minimum is no hop away, by a way no higher than its lowest hop. The film wasn't annealed about it. The two added O stay bonded: as a molecule at 0, a superoxide at −1 and a peroxide at −2. Unlike other even forms, the molecule was relaxed with spin, as a triplet, and has to keep at least 1.4 of its spin of 2 on its own atoms. Two separate added O may lie lower, and so may the charge −4, as two oxide ions. The first starts lay within about 3.5 Å of the chosen O, and were followed wherever they relaxed to. No dispersion correction was added, which would lower a molecule's energy in the film. Its turning and rattling are treated as harmonic vibrations, which is crude in a wide void. A formation energy has the Fermi level at the same method's conduction edge, counts O from ½O₂ at rest, and has Kumagai and Oba's correction for a charge's images. A level (q/q′) is the Fermi level at which those charges' lowest forms tie. Unless they say otherwise, levels are counted from the same method's conduction edge in the perfect cell, with its atoms at rest, so a positive one is in the band. The valence edge is that cell's highest filled level, and a level under it means that the holes would rather be in the band. Two charges' forms may lie at different places, and what is calculated from both then includes the energy of that move. The edges are from a 2×2×2 mesh through Γ. Electrons that spread over more than a quarter of the atoms are the band's, and give no value. Atoms' charges and spins, lengths and harmonic wavenumbers are r²SCAN's, the last with all but the defect's own atoms held. A free energy adds the ideal gases, those atoms' modes and an O₂'s spin states, less the chosen O's three modes for each O of the film that those atoms include or replace, and no other change in the film's vibrations or edges. To see whether the glass itself had relaxed, each of r²SCAN's forms was undone and relaxed, which can miss a gain. A form one hop away wasn't, and may include one. It's the end of a hop that was recorded, and others may end lower. In, Ga and Zn count as bonded to O, F or N within 2.65, 2.35 and 2.5 Å, and to Cl within 0.35 more. Two anions are bonded within 2.1 Å, or 2.3 with Cl. A metal's count of O leaves out an added O₂. Its bond to O is broken or made if it passes that length by 0.15 Å on both sides. Coordinates are in Å from the middle of the defect's anions, or from the O that has most of a lone hole, as are a form's distances to the chosen site and to other forms. The film's change leaves out any atom that is added or taken out, with its bonds.", "film's_making": "The film is modelled by 7 cubic, periodic and stoichiometric cells of 162 atoms, with no surface and no hydrogen of their own. A learned potential cooled each from a melt, at 10 K/ps from 1,900 to 700 K, at no pressure. 5 more of this film's cells were dropped for beginning to crystallise. r²SCAN relaxed the cells to zero pressure, though a cube keeps a shear stress of about 1 GPa, and aged them: it put a vacancy (neutral, and +2) or a proton at each O, or a hydride beside each metal atom, relaxed, undid that and relaxed again, and kept any form that was over 0.04 eV lower with no O–O or metal–metal bond. A wider search can still find lower ones. A sputtered or ALD film isn't made so, and its structure may differ.", "known_errors": "At 30 sites of ten such defects in three compositions, r²SCAN's search was repeated with up to twice the starts and other random shakes. Of their 55 forms, 51 kept their energy within 0.05 eV. The other four differed by 0.3 to 0.5 eV (20 to 35% of r²SCAN's mean gap), two each way, so a search can miss a lower form. In cells four times as large, relaxed again in r²SCAN at the lower cutoff and with no new search, 55 formation energies moved by 0.13 eV, and 39 levels by 0.12 (root mean squares; both about 9% of that gap). Those of charged added O, of two holes and of two trapped electrons moved by up to 0.5. At the same structures, 16 r²SCAN levels differed in VASP by 0.04 eV, and 47 formation energies by 0.08 (root mean squares; 3 and 6% of that gap). From each method's conduction edge, 27 two-electron levels of added O, and of N, F or Cl in an O's place, lay on average 0.60 eV higher in r²SCAN than in the RPA with G₀W₀'s edge, and 0.42 higher in HSE06 (20 and 14% of G₀W₀'s gap). DD-PBE0's and HISS's differed from the RPA's by 2 and 4% of it (root mean squares).", "lab_check": "No energy or level of this defect in an amorphous film was compared with a measurement, so those and their trends with composition are unchecked. We found no sound measured energy of a peroxide of In, Ga or Zn. In crystals, the enthalpies of making Li₂O₂, SrO₂ and BaO₂ from their metals' oxides and O₂ were compared with measured ones, at 298 K and with r²SCAN's harmonic modes. HSE06's were too high by 0.29 eV for each added O (a root mean square; 49% of their size), which misses our bar of 0.2 eV, DD-PBE0's by 49%, HISS's by 41% and r²SCAN's by 27%. HSE06's changes between metals were off by 17% of the measured changes, within our bar of 50%. HSE06's gap of amorphous InGaZnO₄ is 21% under measured ones, and DD-PBE0's and HISS's are 8 to 9% over.", "cell": {"atoms": "In36 Zn36 O90", "side_Å": 12.77, "film's_density_g/cm³": 6.32}, "site": "cell 2, site 124, an O that was chosen beside its cell's widest void", "cell's_gap_eV": {"r²SCAN": 0.89, "HSE06": 2.0, "DD-PBE0": 2.66, "HISS": 2.88, "HSE06, relaxed": 2.04}, "calculated_static_permittivity_in_the_correction": 14.6, "charges": [{"charge": "0", "starting_structures": "28, of which 1 shared their charge with a band, or had another spin on the molecule", "it_is": "a triplet O₂ molecule", "bonds": ["O–O at 1.218 Å"], "its_anions": [{"atom": "O", "its_metals_(and_how_many_O_each_has)": "none", "Bader_charge_e": -0.07, "spin": 0.91}, {"atom": "O", "its_metals_(and_how_many_O_each_has)": "none", "Bader_charge_e": -0.12, "spin": 0.84}], "from_the_chosen_site_Å": 2.66, "film's_change": {"furthest_move": "O by 0.22 Å"}, "atoms_within_3.5_Å_xyz": "O -0.37 0.34 -0.35; O 0.37 -0.34 0.35; Zn 0.85 1.38 2.14; O 2.34 0.59 -1.39; Zn -1.26 -1.02 2.27; O -1.89 -1.30 -1.66; O -1.20 1.79 1.98; In 1.30 2.48 -1.20; O 0.44 -0.57 3.02; O 0.89 2.89 0.72; Zn -0.18 -2.05 -2.38; O -1.34 -2.66 1.13; O 0.96 -2.86 -1.08; O -0.69 2.15 -2.29; Zn 0.58 -3.11 0.82; O -2.90 -0.39 1.50; In -2.22 0.56 -2.44; Zn -2.88 1.52 1.12; In 2.79 -1.87 -0.86", "its_own_atoms'_wavenumbers_cm⁻¹": [1475, 203, 179, 139, 127, 91], "formation_energy_eV": {"r²SCAN": 0.47, "HSE06": 0.97, "DD-PBE0": 0.96, "HISS": 0.9, "HSE06, relaxed": 0.95}, "to_add_for_a_free_energy_eV": {"against": "0.2 bar of O₂", "100 °C": 0.62, "250 °C": 0.85}}, {"charge": "−1", "starting_structures": "14, of which 1 shared their charge with a band, or had another spin on the molecule", "it_is": "a superoxide ion", "bonds": ["O–O at 1.321 Å"], "its_anions": [{"atom": "O", "its_metals_(and_how_many_O_each_has)": "In at 2.27 Å (5 O)", "Bader_charge_e": -0.38, "spin": 0.47}, {"atom": "O", "its_metals_(and_how_many_O_each_has)": "Zn at 2.13 Å (3 O), Zn at 2.19 Å (5 O)", "Bader_charge_e": -0.43, "spin": 0.42}], "from_the_chosen_site_Å": 2.58, "film's_change": {"furthest_move": "O by 0.38 Å"}, "atoms_within_3.5_Å_xyz": "O -0.23 0.30 -0.55; O 0.23 -0.30 0.55; Zn 0.83 1.17 2.05; Zn -1.14 -1.09 1.98; In 1.10 2.05 -1.15; O 2.42 0.31 -1.40; O -1.28 1.61 1.99; O 0.85 2.75 0.73; O -2.03 -1.60 -1.74; O -0.83 1.98 -2.35; O 0.40 -0.84 3.09; Zn -0.24 -2.24 -2.33; In -2.24 0.33 -2.36; O -2.92 -0.60 1.47; O 0.93 -3.04 -1.06; O -1.39 -2.88 1.13; Zn 0.55 -3.28 0.84; Zn -2.96 1.31 1.15; In 2.73 -2.00 -0.83", "its_own_atoms'_wavenumbers_cm⁻¹": [1177, 421, 305, 243, 208, 154], "highest_filled_Kohn–Sham_level,_where_it's_over_the_valence_edge_and_lies_at_the_defect,_from_the_conduction_edge_eV": {"r²SCAN": -0.51, "HSE06": -1.7, "DD-PBE0": -2.37, "HSE06, relaxed": -1.48}, "formation_energy_eV": {"r²SCAN": 0.21, "HSE06": 0.51, "DD-PBE0": 0.19, "HISS": -0.01, "HSE06, relaxed": 0.45}, "of_which_the_images'_correction_in_r²SCAN_eV": 0.09, "to_add_for_a_free_energy_eV": {"against": "0.2 bar of O₂", "100 °C": 0.71}}, {"charge": "−2", "starting_structures": "40", "it_is": "a peroxide ion", "bonds": ["O–O at 1.489 Å"], "its_anions": [{"atom": "O", "its_metals_(and_how_many_O_each_has)": "Zn at 2.10 Å (4 O), In at 2.24 Å (6 O), Zn at 2.37 Å (4 O)", "Bader_charge_e": -0.71}, {"atom": "O", "its_metals_(and_how_many_O_each_has)": "Zn at 2.08 Å (3 O), In at 2.28 Å (4 O), Zn at 2.30 Å (5 O)", "Bader_charge_e": -0.73}], "from_the_chosen_site_Å": 2.37, "film's_change": {"furthest_move": "Zn by 0.74 Å", "move_over_0.5_Å": "2 Zn, 1 In and 1 O", "bonds_broken": "1 In–O and 3 Zn–O", "bonds_made": "1 In–O and 1 Zn–O"}, "its_own_atoms'_wavenumbers_cm⁻¹": [824, 425, 406, 308, 288, 225], "highest_filled_Kohn–Sham_level,_where_it's_over_the_valence_edge_and_lies_at_the_defect,_from_the_conduction_edge_eV": {"r²SCAN": -0.17, "HSE06": -1.25, "DD-PBE0": -1.92, "HISS": -2.17, "HSE06, relaxed": -1.21}, "formation_energy_eV": {"r²SCAN": 0.33, "HSE06": 0.53, "DD-PBE0": -0.09, "HISS": -0.34, "HSE06, relaxed": 0.45}, "of_which_the_images'_correction_in_r²SCAN_eV": 0.34, "to_add_for_a_free_energy_eV": {"against": "0.2 bar of O₂", "100 °C": 0.75}}], "between_the_charges'_forms_in_r²SCAN_Å": {"0 and −1": 0.2, "0 and −2": 0.6, "−1 and −2": 0.7}, "levels_from_the_conduction_edge_eV": {"(0/−2)": {"r²SCAN": -0.07, "HSE06": -0.22, "DD-PBE0": -0.52, "HISS": -0.62, "HSE06, relaxed": -0.25}, "(0/−1)": {"r²SCAN": -0.26, "HSE06": -0.46, "DD-PBE0": -0.77, "HISS": -0.91, "HSE06, relaxed": -0.5}, "(−1/−2)": {"r²SCAN": 0.12, "HSE06": 0.02, "DD-PBE0": -0.28, "HISS": -0.33, "HSE06, relaxed": 0.0}}, "correlation_energy_U,_the_second_electron's_level_less_the_first's_eV": {"r²SCAN": 0.37, "HSE06": 0.48, "DD-PBE0": 0.49, "HISS": 0.58, "HSE06, relaxed": 0.5}, "stablest_of_these_charges_at_the_conduction_edge,_before_any_hop": {"r²SCAN": "−1", "HSE06": "−1", "DD-PBE0": "−2", "HISS": "−2", "HSE06, relaxed": "−2"}, "those_methods_agree_on_it": false, "notes": ["At charge −2, in r²SCAN, the highest filled level lies over the conduction edge or within 0.3 eV of it, so in a larger cell the band may take its electrons."], "note_on_the_runs": "A run of rough relaxations has up to four, with the time of all and the steps of the longest.", "run_times": ["rough r²SCAN relaxations of a search, in our DFT code, 8 runs (162 to 164 atoms): 50 to 1,768 s each on 8 vCPUs (AMD EPYC, AMD EPYC 9755, Intel Xeon).", "rough r²SCAN relaxations of a search, in our DFT code, 28 runs (162 to 164 atoms): 60 to 1,186 s each on 4 vCPUs (AMD EPYC, Intel Xeon).", "relaxations with a learned potential, and not DFT, 2 runs (164 atoms): 6 to 9 s each on one shared H100.", "r²SCAN relaxation and single point, in our DFT code (164 atoms): 582 s on 16 vCPUs (AMD EPYC).", "single points in HSE06, DD-PBE0, HISS, with the search for lower states, in our DFT code, 3 runs (164 atoms): 60 to 276 s each on one H100.", "HSE06 relaxation and single point, in our DFT code, 3 runs (164 atoms): 24 to 98 s each on one H100.", "r²SCAN force constants by finite differences, in our DFT code, 4 runs (162 to 164 atoms): 411 to 1,891 s each on 8 vCPUs (AMD EPYC 9755).", "r²SCAN relaxation and single point, in our DFT code, 4 runs (162 to 164 atoms): 249 to 529 s each on 8 vCPUs (AMD EPYC, AMD EPYC 9755).", "the molecule O₂ in each method, in our DFT code (2 atoms): 44 s on one H200.", "single points in HSE06, DD-PBE0, HISS, with the search for lower states, in our DFT code (162 atoms): 70 s on one H200.", "HSE06 relaxation and single point, in our DFT code (162 atoms): 29 s on one H200.", "single points in r²SCAN, HSE06, DD-PBE0, HISS, with the search for lower states, in our DFT code (162 atoms): 122 s on one H200.", "single points in HSE06, with the search for lower states, in our DFT code (162 atoms): 38 s on one H200."]}